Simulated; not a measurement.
{"series": "The ions of TaF2Clₙ, in the gas", "what_changes": "the number of Cl ligands, n", "about": "These values are gathered from the members' own records, and the series may have further members that aren't given here. A pair of members is compared in the methods that have both. The methods disagree on it if two put it in opposite orders, each by more than any stated margin, and it's otherwise too close to tell if one is within that margin. Signs are counted likewise. A percentage is null where the mean size is within the margin. Agreement between methods doesn't show that they're right.", "quantities": [{"quantity": "the vertical ionisation energy, in eV", "methods_and_checks": ["Single points in PySCF, in a triple-zeta basis with diffuse functions (quadruple zeta for CCSD(T)), on ωB97X-D3(BJ) structures, with a shared spin–orbit shift and, unless the value is vertical, zero-point energy. A member may never have been made. The check that follows covers only the members that are marked as within it. On 24 measured vertical ionisation energies of transition metals' compounds (d⁰ and d¹⁰ halides and oxides, metallocenes and two carbonyls), ωB97M-V is off by a mean of 0.22 eV (2.3%), which passes the limit of 5% that was set beforehand, as do its trends."], "members": [{"member": "TaF2", "note": "The methods disagree on the spin of TaF2: the doublet is lower in ωB97M-V, by up to 0.05 eV. The relaxed TaF2 is taken as the quartet in every method.", "ωB97M-V": 8.45, "PBE0-D3(BJ)": 8.6, "r²SCAN-D4": 8.54, "B2GP-PLYP-D3(BJ)": 8.41, "CCSD(T)": 8.46}, {"member": "TaF2Cl2", "ωB97M-V": 8.34, "PBE0-D3(BJ)": 8.25, "r²SCAN-D4": 8.12, "B2GP-PLYP-D3(BJ)": 8.13, "CCSD(T)": 8.18}, {"member": "TaF2Cl3", "ωB97M-V": 12.46, "PBE0-D3(BJ)": 12.01, "r²SCAN-D4": 11.61, "B2GP-PLYP-D3(BJ)": 12.41, "CCSD(T)": 12.48}], "agreement": {"margin": 0.05, "all methods": {"on_each_member's_sign": {"agree": 3, "disagree": 0}, "on_each_pair's_order": {"agree": 3, "disagree": 0}}, "PBE0-D3(BJ) against ωB97M-V": {"on_each_member's_sign": {"agree": 3, "disagree": 0}, "on_each_pair's_order": {"agree": 3, "disagree": 0}, "mean_difference": -0.13, "mean_absolute_difference_as_percent_of_the_mean_size": 2.4, "mean_absolute_difference_in_changes_between_members_as_percent_of_their_mean_size": 14.6}, "r²SCAN-D4 against ωB97M-V": {"on_each_member's_sign": {"agree": 3, "disagree": 0}, "on_each_pair's_order": {"agree": 3, "disagree": 0}, "mean_difference": -0.327, "mean_absolute_difference_as_percent_of_the_mean_size": 4.0, "mean_absolute_difference_in_changes_between_members_as_percent_of_their_mean_size": 22.8}, "B2GP-PLYP-D3(BJ) against ωB97M-V": {"on_each_member's_sign": {"agree": 3, "disagree": 0}, "on_each_pair's_order": {"agree": 3, "disagree": 0}, "mean_difference": -0.1, "mean_absolute_difference_as_percent_of_the_mean_size": 1.0, "mean_absolute_difference_in_changes_between_members_as_percent_of_their_mean_size": 4.1}, "CCSD(T) against ωB97M-V": {"on_each_member's_sign": {"agree": 3, "disagree": 0}, "on_each_pair's_order": {"agree": 3, "disagree": 0}, "mean_difference": -0.0433, "mean_absolute_difference_as_percent_of_the_mean_size": 0.6, "mean_absolute_difference_in_changes_between_members_as_percent_of_their_mean_size": 4.4}}}, {"quantity": "the adiabatic ionisation energy, in eV", "methods_and_checks": ["Single points in PySCF, in a triple-zeta basis with diffuse functions (quadruple zeta for CCSD(T)), on ωB97X-D3(BJ) structures, with a shared spin–orbit shift and, unless the value is vertical, zero-point energy. A member may never have been made. Each ion has the lowest form that any start reached. Other isomers weren't searched for, and may lie lower. The check that follows covers only the members that are marked as within it. On 23 measured adiabatic ionisation energies of transition metals' compounds (small oxides, carbonyls, Cp compounds and three monofluorides), ωB97M-V is off by a mean of 0.22 eV (2.9%), which passes the limit of 5% that was set beforehand, as do its trends."], "members": [{"member": "TaF2", "note": "The methods disagree on the spin of TaF2: the doublet is lower in ωB97M-V, by up to 0.05 eV. The relaxed TaF2 is taken as the quartet in every method.", "ωB97M-V": 7.99, "PBE0-D3(BJ)": 8.1, "r²SCAN-D4": 8.02, "B2GP-PLYP-D3(BJ)": 8.04, "CCSD(T)": 8.11}, {"member": "TaF2Cl2", "ωB97M-V": 7.45, "PBE0-D3(BJ)": 7.35, "r²SCAN-D4": 7.26, "B2GP-PLYP-D3(BJ)": 7.3, "CCSD(T)": 7.37}, {"member": "TaF2Cl3", "ωB97M-V": 10.72, "PBE0-D3(BJ)": 10.54, "r²SCAN-D4": 10.51, "B2GP-PLYP-D3(BJ)": 10.7, "CCSD(T)": 10.79}], "agreement": {"margin": 0.05, "all methods": {"on_each_member's_sign": {"agree": 3, "disagree": 0}, "on_each_pair's_order": {"agree": 3, "disagree": 0}}, "PBE0-D3(BJ) against ωB97M-V": {"on_each_member's_sign": {"agree": 3, "disagree": 0}, "on_each_pair's_order": {"agree": 3, "disagree": 0}, "mean_difference": -0.0567, "mean_absolute_difference_as_percent_of_the_mean_size": 1.5, "mean_absolute_difference_in_changes_between_members_as_percent_of_their_mean_size": 8.9}, "r²SCAN-D4 against ωB97M-V": {"on_each_member's_sign": {"agree": 3, "disagree": 0}, "on_each_pair's_order": {"agree": 3, "disagree": 0}, "mean_difference": -0.123, "mean_absolute_difference_as_percent_of_the_mean_size": 1.6, "mean_absolute_difference_in_changes_between_members_as_percent_of_their_mean_size": 7.3}, "B2GP-PLYP-D3(BJ) against ωB97M-V": {"on_each_member's_sign": {"agree": 3, "disagree": 0}, "on_each_pair's_order": {"agree": 3, "disagree": 0}, "mean_difference": -0.04, "mean_absolute_difference_as_percent_of_the_mean_size": 0.8, "mean_absolute_difference_in_changes_between_members_as_percent_of_their_mean_size": 6.1}, "CCSD(T) against ωB97M-V": {"on_each_member's_sign": {"agree": 3, "disagree": 0}, "on_each_pair's_order": {"agree": 3, "disagree": 0}, "mean_difference": 0.0367, "mean_absolute_difference_as_percent_of_the_mean_size": 1.0, "mean_absolute_difference_in_changes_between_members_as_percent_of_their_mean_size": 6.1}}}, {"quantity": "the adiabatic electron affinity, in eV", "methods_and_checks": ["Single points in PySCF, in a triple-zeta basis with diffuse functions (quadruple zeta for CCSD(T)), on ωB97X-D3(BJ) structures, with a shared spin–orbit shift and, unless the value is vertical, zero-point energy. A member may never have been made. Each ion has the lowest form that any start reached. Other isomers weren't searched for, and may lie lower. The check that follows covers only the members that are marked as within it. On 36 measured adiabatic electron affinities of transition metals' compounds (mostly oxides and carbonyls, with only two halides), ωB97M-V is off by a mean of 0.20 eV (9.8%), which passes the limit of 12% that was set beforehand, as do its trends."], "members": [{"member": "TaF2", "note": "The methods disagree on the spin of TaF2: the doublet is lower in ωB97M-V, by up to 0.05 eV. The relaxed TaF2 is taken as the quartet in every method. The methods disagree on the spin of TaF2⁻: the singlet is lower in r²SCAN-D4, by up to 0.10 eV. The relaxed TaF2⁻ is taken as the triplet in every method.", "ωB97M-V": 1.52, "PBE0-D3(BJ)": 1.21, "r²SCAN-D4": 1.07, "B2GP-PLYP-D3(BJ)": 1.39, "CCSD(T)": 1.46}, {"member": "TaF2Cl2", "ωB97M-V": 2.02, "PBE0-D3(BJ)": 1.8, "r²SCAN-D4": 1.8, "B2GP-PLYP-D3(BJ)": 1.96, "CCSD(T)": 2.1}, {"member": "TaF2Cl3", "ωB97M-V": 2.44, "PBE0-D3(BJ)": 2.25, "r²SCAN-D4": 2.07, "B2GP-PLYP-D3(BJ)": 2.23, "CCSD(T)": 2.34}], "agreement": {"margin": 0.05, "all methods": {"on_each_member's_sign": {"agree": 3, "disagree": 0}, "on_each_pair's_order": {"agree": 3, "disagree": 0}}, "PBE0-D3(BJ) against ωB97M-V": {"on_each_member's_sign": {"agree": 3, "disagree": 0}, "on_each_pair's_order": {"agree": 3, "disagree": 0}, "mean_difference": -0.24, "mean_absolute_difference_as_percent_of_the_mean_size": 12.0, "mean_absolute_difference_in_changes_between_members_as_percent_of_their_mean_size": 13.0}, "r²SCAN-D4 against ωB97M-V": {"on_each_member's_sign": {"agree": 3, "disagree": 0}, "on_each_pair's_order": {"agree": 3, "disagree": 0}, "mean_difference": -0.347, "mean_absolute_difference_as_percent_of_the_mean_size": 17.4, "mean_absolute_difference_in_changes_between_members_as_percent_of_their_mean_size": 25.0}, "B2GP-PLYP-D3(BJ) against ωB97M-V": {"on_each_member's_sign": {"agree": 3, "disagree": 0}, "on_each_pair's_order": {"agree": 3, "disagree": 0}, "mean_difference": -0.133, "mean_absolute_difference_as_percent_of_the_mean_size": 6.7, "mean_absolute_difference_in_changes_between_members_as_percent_of_their_mean_size": 16.3}, "CCSD(T) against ωB97M-V": {"on_each_member's_sign": {"agree": 3, "disagree": 0}, "on_each_pair's_order": {"agree": 3, "disagree": 0}, "mean_difference": -0.0267, "mean_absolute_difference_as_percent_of_the_mean_size": 4.0, "mean_absolute_difference_in_changes_between_members_as_percent_of_their_mean_size": 19.6}}}, {"quantity": "the peak of the total cross section for ionisation by electrons, in Å²", "methods_and_checks": ["The binary-encounter-Bethe (BEB) model, on PySCF's Hartree–Fock orbitals with its threshold moved to DFT's ionisation energy, or on G₀W₀'s levels from ωB97X-D3(BJ). Both have core potentials beyond Ne. On 1 measured peak cross section of a transition metal's compound, BEB on Hartree–Fock's levels is off by 0.30 Å² (2.0%), but that is too few to judge."], "members": [{"member": "TaF2", "note": "The methods disagree on the spin of TaF2: the doublet is lower in ωB97M-V, by up to 0.05 eV. The relaxed TaF2 is taken as the quartet in every method.", "BEB on Hartree–Fock's levels": 6.74, "BEB on G₀W₀'s levels": 7.66}, {"member": "TaF2Cl2", "BEB on Hartree–Fock's levels": 11.2, "BEB on G₀W₀'s levels": 13.1}, {"member": "TaF2Cl3", "BEB on Hartree–Fock's levels": 13.5, "BEB on G₀W₀'s levels": 15.6}], "agreement": {"BEB on G₀W₀'s levels against BEB on Hartree–Fock's levels": {"on_each_member's_sign": {"agree": 3, "disagree": 0}, "on_each_pair's_order": {"agree": 3, "disagree": 0}, "mean_difference": 1.64, "mean_absolute_difference_as_percent_of_the_mean_size": 15.6, "mean_absolute_difference_in_changes_between_members_as_percent_of_their_mean_size": 17.5}}}, {"quantity": "the mean static electronic polarisability, in Å³", "methods_and_checks": ["ωB97M-V without its VV10 term, in PySCF, with all electrons in x2c-TZVPPall and diffuse functions. The polarisability is the electronic part alone, from the dipole in small static fields. The check that follows covers only the members that are marked as within it. On 16 measured polarisabilities (of hydrides, halides, three metallocenes and OsO4), ωB97M-V is off by a mean of 0.31 Å³ (3.6%), which passes the limit of 6% that was set beforehand, as do its trends."], "members": [{"member": "TaF2", "note": "The methods disagree on the spin of TaF2: the doublet is lower in ωB97M-V, by up to 0.05 eV. The relaxed TaF2 is taken as the quartet in every method.", "ωB97M-V": 7.6}, {"member": "TaF2Cl2", "ωB97M-V": 10.3}, {"member": "TaF2Cl3", "ωB97M-V": 12.6}]}]}